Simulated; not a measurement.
{"material": "amorphous SiO₂/largely crystalline HfO₂ with an oxide layer of 75% V and 25% Ta", "family": "dipole layers between amorphous silica and largely crystalline hafnia", "design": {"dopant": "Ta", "codopant": "V", "share": 75}, "added_cations_1e14_per_cm2": {"Ta": 1.81, "V": 5.44}, "method": "Learned potentials made this structure. NEP89 quenched the two films, and PET-MAD relaxed them, and then, with every mass set to 25 u, melted the middle of the stack at 5000 K, held it at 3200 K for 4.5 ps, cooled it to 1400 K in 9 ps and then to 100 K, and relaxed it. r²SCAN at 500 eV (PAW, Γ point, dipole correction) then relaxed it for up to 12 steps, towards 0.12 eV/Å. Atoms tagged 0 stayed where the potentials put them, and those tagged 2 moved as one body. The undoped stacks' and crystalline oxides' values were calculated beforehand in the DFT code, with the same PAW files. A threshold shift is the vacuum step of a blank, which is the same stack with a layer of HfO₂, less this stack's.", "check_against_measurements": "This method missed its check: for six elements, differences between mean shifts were 0.32 V off, where 0.25 was allowed and predicting no change gives 0.44. That supports a large change's direction, and not its size. The other quantities are unchecked. No measured shift was compared for V.", "limits": "There is no silicon channel, gate metal or fixed charge, and the layer was put at the interface by hand. The potentials have no explicit long-range electrostatics. PET-MAD's energies favour large dipoles more than r²SCAN's do, so it probably exaggerates differences between layers. The slab's free faces can set its gap. The melt's height is fixed by an assumed volume for each oxide, which the added thickness mostly repeats.", "note": "This is one small glass. Its step scatters from glass to glass by 0.6 to 1.2 V, depending on the layer, so only the mean of many is a prediction. A state's shares are as the DFT code divides it among the atoms, and another division would give other shares.", "zero_of_the_shifts": "The blank only adds HfO₂ to HfO₂, which should shift nothing, yet its vacuum step lies 0.26 ± 0.05 V from that of the stack with no layer, for an unknown cause. So the zero of these shifts is unsure by about that much, and those from the blank were mostly more negative than the measured ones.", "threshold_shift_of_all_cells_V": {"mean": -0.383, "standard_error": 0.068, "cells": 124, "mean_from_the_stack_with_no_layer": -0.123}, "r2SCAN": {"vacuum_step_hafnia_less_silica_eV": 0.067, "slab_gap_eV": 1.573, "highest_filled_state_shares": {"O": 0.96, "Si": 0.0, "Hf": 0.04, "Ta": 0.0, "V": 0.0}, "lowest_empty_state_shares": {"O": 0.22, "Si": 0.0, "Hf": 0.02, "Ta": 0.02, "V": 0.73}, "threshold_shift_V": -1.083, "largest_force_left_eV_per_angstrom": 0.108, "dopants": {"Ta": {"effective_coordination_number": 5.06, "oxygen_bond_angstrom": 1.934, "share_of_its_oxygens_on_Si": 0.44, "share_of_its_oxygens_on_Hf": 0.22}, "V": {"effective_coordination_number": 3.86, "oxygen_bond_angstrom": 1.731, "share_of_its_oxygens_on_Si": 0.15, "share_of_its_oxygens_on_Hf": 0.65}}, "Si_O_Si_bridges": 42, "oxygens_on_one_Si": 11, "O_O_bonds": 0}, "structure_from_the_learned_potentials": {"cell_angstrom": [10.5, 10.5, 30.0], "elements": "O Si O O O Si Si Si Si O O Si O O O O Si O O O O O O Si O Si O O O O O Si O O O O Si O O Si O O Si O Si Si O O O Si Si Si Si O Si Si O Si O O O Si Si O O O O O O O O O O Hf O O O Hf Hf Hf O O O Hf O O O O Hf Hf Hf Hf O Hf Hf O O O O O Hf Hf O O O Hf Hf Hf O O O O O O O Hf O O O O O O O Hf O O Hf Hf Hf O O Hf O O O O Hf O O O O O O Hf O Ta O O O V O O V V O O O Ta V O V O O O O O O O O O O V", "tags": "1001110111111100000110001101011101111010101110000101000111010000011100012222111221212111111121221122212122212222111211122112121221112211221122121111111111111111111111111111", "positions_angstrom": [[3.465, 5.656, 10.981], [4.524, 10.298, 5.883], [1.972, 4.996, 6.429], [3.211, 0.045, 9.755], [1.912, 3.502, 10.45], [0.337, 3.948, 13.841], [3.104, 3.962, 6.999], [0.176, 9.048, 14.101], [5.712, 9.578, 11.178], [1.046, 9.131, 9.615], [8.572, 6.813, 12.484], [1.897, 10.084, 10.59], [9.86, 2.744, 10.759], [7.213, 2.695, 10.314], [4.598, 0.019, 7.521], [3.506, 0.895, 5.22], [0.924, 6.164, 6.894], [7.426, 4.479, 6.276], [9.435, 8.549, 8.593], [0.479, 7.61, 13.383], [8.244, 1.199, 12.181], [1.912, 10.171, 6.825], [0.801, 6.593, 8.464], [9.848, 1.529, 6.227], [5.107, 9.267, 16.865], [7.32, 5.872, 12.228], [3.828, 8.836, 5.659], [5.729, 2.736, 12.681], [4.62, 3.964, 6.332], [0.058, 5.143, 12.765], [6.008, 6.817, 12.197], [0.179, 7.793, 9.392], [3.237, 8.404, 8.178], [7.199, 3.797, 15.676], [4.357, 9.771, 14.694], [4.527, 3.205, 10.418], [0.925, 2.526, 11.29], [7.57, 10.186, 7.476], [9.558, 3.301, 17.165], [2.565, 8.672, 6.703], [1.13, 0.956, 10.974], [9.697, 3.078, 6.634], [5.607, 2.291, 11.174], [7.267, 9.325, 11.584], [8.03, 10.177, 12.767], [2.15, 1.126, 6.103], [9.974, 0.565, 7.541], [9.91, 5.659, 6.51], [6.497, 2.114, 6.863], [3.297, 4.27, 10.082], [7.138, 0.727, 6.293], [8.624, 1.712, 10.73], [8.919, 4.444, 6.982], [8.658, 4.427, 8.601], [4.135, 9.626, 8.806], [7.341, 4.234, 9.506], [5.386, 9.044, 9.664], [10.177, 6.669, 12.367], [6.092, 4.233, 8.478], [2.229, 9.152, 11.85], [2.488, 2.455, 6.999], [8.942, 10.105, 8.359], [6.124, 3.7, 6.935], [1.508, 7.546, 6.22], [8.492, 1.073, 5.448], [7.33, 5.246, 10.717], [8.699, 0.47, 9.724], [10.441, 7.042, 10.802], [3.309, 4.565, 8.464], [6.03, 0.002, 5.347], [0.724, 1.404, 5.37], [1.081, 2.854, 12.872], [3.578, 2.691, 22.962], [5.328, 3.808, 23.243], [0.081, 5.218, 22.761], [5.322, 5.179, 24.712], [8.168, 6.882, 17.707], [6.982, 10.257, 20.622], [7.001, 5.368, 20.52], [7.081, 1.225, 24.353], [7.079, 10.468, 22.771], [8.92, 6.424, 15.223], [1.827, 10.429, 24.725], [4.418, 5.366, 17.647], [7.076, 7.942, 22.954], [2.661, 1.34, 20.034], [1.795, 9.457, 21.185], [8.867, 9.535, 21.098], [3.679, 10.024, 20.56], [5.846, 2.55, 19.51], [10.294, 5.795, 20.754], [0.795, 4.88, 17.215], [3.566, 5.219, 22.762], [8.999, 3.104, 19.273], [8.832, 3.807, 23.246], [8.825, 5.182, 24.713], [4.464, 3.442, 18.316], [5.62, 3.874, 21.019], [8.834, 10.429, 24.723], [5.329, 10.43, 24.726], [5.326, 9.06, 23.253], [1.629, 7.978, 18.437], [3.575, 10.467, 22.769], [5.359, 9.062, 21.185], [0.081, 2.692, 22.964], [3.572, 6.47, 24.347], [1.829, 3.809, 23.25], [0.106, 10.283, 20.524], [0.08, 10.47, 22.765], [0.074, 7.944, 22.957], [5.332, 2.372, 24.773], [1.821, 7.622, 24.777], [8.79, 4.04, 21.07], [5.689, 6.244, 19.033], [5.421, 1.965, 15.084], [3.58, 1.222, 24.353], [4.495, 5.075, 13.462], [0.024, 1.789, 19.937], [10.106, 8.871, 15.59], [1.831, 2.372, 24.78], [5.326, 7.62, 24.775], [0.232, 6.826, 17.182], [3.335, 8.818, 19.066], [7.073, 6.472, 24.342], [2.577, 8.377, 16.47], [7.071, 5.218, 22.757], [6.468, 7.887, 17.776], [8.826, 9.06, 23.249], [0.08, 1.221, 24.353], [7.253, 4.046, 18.946], [5.0, 6.869, 16.402], [6.411, 10.489, 15.798], [7.082, 2.693, 22.959], [8.822, 7.622, 24.774], [5.231, 0.93, 20.417], [1.138, 6.97, 20.052], [1.824, 9.06, 23.25], [3.574, 7.943, 22.963], [7.536, 8.818, 16.247], [10.256, 4.733, 19.045], [1.825, 5.18, 24.724], [8.83, 2.372, 24.78], [6.945, 9.286, 18.982], [0.074, 6.474, 24.347], [6.991, 10.277, 13.953], [4.194, 6.654, 12.527], [4.629, 8.897, 12.183], [1.728, 3.254, 18.214], [5.808, 1.405, 17.545], [8.603, 2.846, 15.786], [9.515, 9.684, 13.128], [2.542, 5.833, 17.783], [4.572, 2.351, 16.704], [1.646, 2.648, 19.781], [1.548, 9.928, 14.161], [3.502, 7.474, 14.069], [1.652, 3.835, 20.994], [5.735, 3.778, 14.298], [4.021, 8.313, 15.74], [9.484, 3.113, 14.312], [9.132, 7.512, 16.354], [8.12, 1.27, 15.987], [7.124, 4.782, 13.376], [8.532, 6.625, 20.666], [7.711, 1.566, 19.797], [3.377, 0.891, 12.81], [5.584, 0.719, 10.99], [4.589, 4.161, 15.925], [0.995, 4.417, 15.242], [0.37, 9.448, 18.792], [3.234, 1.535, 16.62], [3.131, 9.912, 13.288]]}, "structure_after_r2SCAN": {"cell_angstrom": [10.5, 10.5, 30.0], "elements": "O Si O O O Si Si Si Si O O Si O O O O Si O O O O O O Si O Si O O O O O Si O O O O Si O O Si O O Si O Si Si O O O Si Si Si Si O Si Si O Si O O O Si Si O O O O O O O O O O Hf O O O Hf Hf Hf O O O Hf O O O O Hf Hf Hf Hf O Hf Hf O O O O O Hf Hf O O O Hf Hf Hf O O O O O O O Hf O O O O O O O Hf O O Hf Hf Hf O O Hf O O O O Hf O O O O O O Hf O Ta O O O V O O V V O O O Ta V O V O O O O O O O O O O V", "tags": "1001110111111100000110001101011101111010101110000101000111010000011100012222111221212111111121221122212122212222111211122112121221112211221122121111111111111111111111111111", "positions_angstrom": [[3.378, 5.668, 10.923], [4.524, 10.298, 5.883], [1.972, 4.996, 6.429], [3.202, 0.044, 9.743], [1.88, 3.48, 10.408], [0.198, 3.928, 13.766], [3.104, 3.962, 6.999], [0.103, 9.046, 14.077], [5.697, 9.596, 11.16], [1.046, 9.134, 9.575], [8.49, 6.875, 12.401], [1.882, 10.08, 10.568], [9.829, 2.735, 10.707], [7.197, 2.672, 10.257], [4.598, 0.019, 7.521], [3.506, 0.895, 5.22], [0.924, 6.164, 6.894], [7.426, 4.479, 6.276], [9.435, 8.549, 8.593], [0.401, 7.608, 13.358], [8.206, 1.211, 12.159], [1.912, 10.171, 6.825], [0.801, 6.593, 8.464], [9.848, 1.529, 6.227], [4.924, 9.205, 16.818], [7.239, 5.916, 12.198], [3.828, 8.836, 5.659], [5.768, 2.804, 12.61], [4.62, 3.964, 6.332], [-0.072, 5.138, 12.705], [5.919, 6.84, 12.054], [0.175, 7.796, 9.386], [3.237, 8.404, 8.178], [7.066, 3.756, 15.624], [4.287, 9.768, 14.652], [4.493, 3.21, 10.394], [0.886, 2.516, 11.247], [7.57, 10.186, 7.476], [9.378, 3.209, 17.035], [2.565, 8.672, 6.703], [1.104, 0.946, 10.944], [9.697, 3.078, 6.634], [5.588, 2.304, 11.136], [7.253, 9.335, 11.53], [7.98, 10.186, 12.734], [2.15, 1.126, 6.103], [9.974, 0.565, 7.541], [9.91, 5.659, 6.51], [6.497, 2.114, 6.863], [3.258, 4.264, 10.068], [7.138, 0.727, 6.293], [8.594, 1.706, 10.71], [8.919, 4.444, 6.982], [8.658, 4.427, 8.601], [4.135, 9.626, 8.806], [7.34, 4.223, 9.499], [5.385, 9.047, 9.648], [10.092, 6.68, 12.338], [6.092, 4.233, 8.478], [2.195, 9.129, 11.816], [2.488, 2.455, 6.999], [8.942, 10.105, 8.359], [6.124, 3.7, 6.935], [1.508, 7.546, 6.22], [8.492, 1.073, 5.448], [7.32, 5.199, 10.731], [8.693, 0.456, 9.72], [10.427, 7.056, 10.788], [3.309, 4.565, 8.464], [6.03, 0.002, 5.347], [0.724, 1.404, 5.37], [1.013, 2.864, 12.822], [3.342, 2.568, 22.819], [5.092, 3.685, 23.1], [-0.155, 5.095, 22.618], [5.085, 5.056, 24.569], [8.008, 6.797, 17.555], [6.756, 10.171, 20.491], [6.784, 5.262, 20.408], [6.844, 1.102, 24.21], [6.842, 10.346, 22.628], [8.812, 6.437, 15.072], [1.591, 10.306, 24.582], [4.234, 5.298, 17.565], [6.839, 7.819, 22.811], [2.417, 1.25, 19.919], [1.556, 9.345, 21.04], [8.639, 9.44, 20.956], [3.449, 9.93, 20.444], [5.614, 2.458, 19.369], [10.072, 5.68, 20.628], [0.619, 4.824, 17.139], [3.33, 5.096, 22.618], [8.753, 3.005, 19.133], [8.595, 3.684, 23.103], [8.588, 5.059, 24.57], [4.238, 3.366, 18.166], [5.388, 3.762, 20.87], [8.597, 10.306, 24.58], [5.092, 10.307, 24.583], [5.089, 8.937, 23.11], [1.42, 7.91, 18.35], [3.339, 10.344, 22.626], [5.14, 8.967, 21.037], [-0.156, 2.569, 22.821], [3.335, 6.347, 24.204], [1.592, 3.686, 23.107], [-0.124, 10.192, 20.393], [-0.156, 10.347, 22.622], [-0.162, 7.821, 22.814], [5.096, 2.249, 24.63], [1.584, 7.499, 24.633], [8.556, 3.931, 20.924], [5.511, 6.189, 18.904], [5.264, 1.978, 14.94], [3.343, 1.1, 24.21], [4.414, 5.129, 13.372], [-0.216, 1.688, 19.764], [9.986, 8.879, 15.548], [1.595, 2.249, 24.637], [5.09, 7.497, 24.632], [0.06, 6.77, 17.062], [3.138, 8.714, 18.95], [6.837, 6.35, 24.199], [2.418, 8.288, 16.376], [6.835, 5.095, 22.614], [6.318, 7.808, 17.667], [8.59, 8.937, 23.106], [-0.156, 1.098, 24.21], [7.024, 3.96, 18.796], [4.826, 6.801, 16.292], [6.226, 10.437, 15.697], [6.846, 2.57, 22.816], [8.585, 7.499, 24.631], [4.988, 0.83, 20.245], [0.904, 6.865, 19.928], [1.588, 8.937, 23.107], [3.337, 7.82, 22.82], [7.352, 8.758, 16.112], [10.04, 4.627, 18.912], [1.589, 5.057, 24.58], [8.593, 2.25, 24.637], [6.803, 9.216, 18.838], [-0.162, 6.351, 24.204], [6.878, 10.272, 13.861], [4.109, 6.702, 12.435], [4.589, 8.941, 12.147], [1.533, 3.153, 18.065], [5.6, 1.338, 17.384], [8.458, 2.776, 15.656], [9.466, 9.702, 13.091], [2.362, 5.753, 17.707], [4.386, 2.315, 16.544], [1.4, 2.548, 19.63], [1.49, 9.905, 14.122], [3.414, 7.509, 13.981], [1.41, 3.73, 20.845], [5.63, 3.82, 14.245], [3.884, 8.252, 15.692], [9.328, 3.096, 14.175], [8.985, 7.487, 16.243], [7.94, 1.21, 15.862], [7.02, 4.902, 13.408], [8.315, 6.51, 20.525], [7.468, 1.48, 19.659], [3.318, 0.894, 12.771], [5.557, 0.734, 10.966], [4.429, 4.148, 15.812], [0.846, 4.386, 15.165], [0.152, 9.372, 18.658], [3.046, 1.503, 16.4], [3.082, 9.914, 13.262]]}, "run_times": ["melt and quench of 2 cells with the learned potential PET-MAD, 64 runs (172 atoms): 4,335 to 5,712 s each on 4 vCPUs (AMD EPYC).", "r²SCAN relaxation, 128 runs (172 atoms): 114 to 1,247 s each on 16 vCPUs (AMD EPYC, Intel Xeon).", "HSE06 single point, 4 runs (172 atoms): 740 to 2,369 s each on 16 vCPUs (AMD EPYC, Intel Xeon)."]}